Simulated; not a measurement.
{"step": "Me-amd* + CH3CH2OH* → HMe-amd* + CH3CH2O*", "abbreviations": {"HMe-amd": "N,N'-dimethylacetamidine, C4H10N2", "Me-amd": "N,N'-dimethylacetamidinate, C4H9N2"}, "face": "Ir(111)", "about": "Part of a network of reactions for the thermal atomic layer deposition of Ir on itself. The slab was cut from the crystal at rev-vdW-DF2's lattice (a = 3.859 Å), and is 11.1 Å thick, with its lowest 67% of atoms held. In rev-vdW-DF2's tests of this slab with Cl, CO and an adatom, a finer k-mesh than the energies' moved an energy of adsorption by up to 0.02 eV (1.0%), a wider cell (where the site was the same) by 0.05 eV (2.3%), and more held layers by 0.06 eV (2.9%), where the percentages are of those energies' mean size.", "method": "Plane-wave PAW DFT in our DFT code. rev-vdW-DF2 made the structures and vibrations, from starts that learned potentials proposed, and r²SCAN+rVV10, optB88-vdW and RPBE are single points on those structures. optB88-vdW is close kin to rev-vdW-DF2, so their agreement shows little, and RPBE has no dispersion, so it binds large fragments too weakly. A star marks what is adsorbed. Each fragment is alone in its cell on a clean face, where a film that grows is crowded and rough. Energies are electronic, with no zero-point energy unless they say so. The slab is Ir96, with its lowest 64 atoms held, in a cell of 1.03 nm² by 30 Å, with a dipole correction. Its k-mesh is 2×2 shifted for structures and 3×3 shifted for energies, which are extrapolated from a Gaussian smearing of 0.2 eV. Each energy had a search for lower electronic states. rev-vdW-DF2's also tested for a magnet, and the other methods have spin only where it found one. Wavenumbers are with the slab held still, so by the reduced mass the stretch of a bond to one of its atoms is too low, by up to about half where that atom is much the lighter. Reactants and products are each at their lowest found, and apart, from runs that aren't among those timed here. Atoms count as bonded within 1.22 times the sum of their covalent radii plus 0.1 Å, and hollows of different stacking aren't told apart.", "search": "The learned potential PET-MAD began 18 scans and 40 guesses with the bonds half made, and refined the lowest, which it also tried at 24 other places. Another learned potential climbed from 32 copies of the lowest tops. DFT tried 4 of the lowest paths, and a lower one may exist. Moves between sites and conformers are taken to be faster than the step. One calculator jumped between all these structures, which is the likely cause of any warning on its trajectory's energy.", "known_errors": ["Against 15 barriers of small molecules on Ru, Rh, Ir and NiAl, derived from measurements (three are those of functionals that match molecular beams, one of them RPBE), the mean absolute error was 0.41 eV (46% of the mean size) in rev-vdW-DF2, 0.50 (55%) in r²SCAN+rVV10, 0.35 (39%) in optB88-vdW and 0.16 (18%) in RPBE. On average rev-vdW-DF2 put the 7 from the gas 0.56 eV (77%) too low, the 5 splittings on the surface 0.29 eV (31%) too low and the 3 recombinations 0.28 eV (22%) too high. In rev-vdW-DF2, 29 differences between them of over 0.2 eV (0.87 on average) were 58% off, and 86% had the right sign. So rev-vdW-DF2 missed our pass mark (0.2 eV and 25%, with differences under 50% off and 85% right in sign). RPBE met it. Trends between faces are barely tested. No measured case had a halogen, a precursor or a large ligand, or was on Mo or a silicide.", "A random 162 steps were searched again on PET-MAD alone, about three times as hard and from another seed. In rev-vdW-DF2 its top was over 0.1 eV lower (about 14% of a typical barrier) in 24, and that much higher in 11. Only 10 of the lower ones were converged saddles that lead to the products, and those were at most 0.5 eV lower.", "As a test of the program alone, VASP made r²SCAN+rVV10 single points on the same structures for 1099 steps of smaller fragments without spin. Its barriers differed from our DFT code's by a mean 0.004 eV (0.6% of their mean size), and by at most 0.03."], "outcome": "The top is a saddle that was converged on DFT's forces, with a negative curvature along its mode. DFT relaxations from its two sides gave the structures before and after it. Those could stop at 0.05 eV/Å, so either may be a shelf and no true minimum.", "top_above_the_reactants_eV": {"rev-vdW-DF2": 0.31, "r²SCAN+rVV10": 0.33, "optB88-vdW": 0.31, "RPBE": 0.59, "range": "0.28 eV, 73% of their mean size (0.02 eV without RPBE)"}, "reaction_energy_eV": {"rev-vdW-DF2": 0.24, "r²SCAN+rVV10": 0.19, "optB88-vdW": 0.32, "RPBE": 0.74, "range": "0.55 eV, 148% of their mean size (0.13 eV without RPBE)", "signs": "agree"}, "rates": {"about": "By transition-state theory, at kT/h over the highest in free energy of the top and the two sides, with no tunnelling, diffusion or count of equivalent paths. Where two fragments meet, a constant is per site, and is to be multiplied by both coverages. The adsorbate's atoms vibrate harmonically on a rigid slab, with imaginary modes and those under 50 cm⁻¹ raised to that, which understates the entropy of what is loosely bound.", "°C": [200, 300, 400], "forward": {"rev-vdW-DF2_zero_point_change_to_the_top_eV": -0.09, "rev-vdW-DF2_prefactor_over_the_top_at_300_°C_per_s": "2.9e+11", "log10_rate_constant_per_s": {"rev-vdW-DF2": [8.5, 9.0, 9.3], "r²SCAN+rVV10": [8.9, 9.4, 9.6], "optB88-vdW": [7.6, 8.3, 8.7], "RPBE": [3.1, 4.6, 5.6], "range": [5.8, 4.8, 4.0], "range_without_RPBE": [1.3, 1.1, 0.9]}}, "backward": {"rev-vdW-DF2_zero_point_change_to_the_top_eV": -0.12, "rev-vdW-DF2_prefactor_over_the_top_at_300_°C_per_s": "1.7e+13", "log10_rate_constant_per_s": {"rev-vdW-DF2": [13.0, 13.1, 13.1], "r²SCAN+rVV10": [12.9, 13.0, 13.1], "optB88-vdW": [13.0, 13.1, 13.1], "RPBE": [13.0, 13.1, 13.1], "range": [0.1, 0.1, 0.0], "range_without_RPBE": [0.1, 0.1, 0.0]}}}, "in_rev-vdW-DF2": {"apart": {"Me-amd*": "N to 1 Ir (×2)", "CH3CH2OH*": "O to 1 Ir", "CH3CH2O*": "O to 3 Ir", "HMe-amd*": "N to 2 Ir; C to 1 Ir; N to 1 Ir"}, "along_the_path": {"before": {"eV_against_the_top_on_the_structures_mesh": -0.17, "parting_O23–H24_Å": 1.0, "forming_N11–H24_Å": 1.81, "bonded": "N to 1 Ir (×2); O to 1 Ir"}, "top": {"eV_against_the_top_on_the_structures_mesh": 0.0, "parting_O23–H24_Å": 1.29, "forming_N11–H24_Å": 1.21, "bonded": "N to 1 Ir (×2); O to 1 Ir"}, "after": {"eV_against_the_top_on_the_structures_mesh": -0.01, "parting_O23–H24_Å": 1.43, "forming_N11–H24_Å": 1.12, "bonded": "N to 1 Ir (×2); O to 1 Ir"}}, "at_the_top": {"bonds_to_the_slab_Å": {"N5–Ir(s)": [2.09], "N11–Ir(s)": [2.18], "O23–Ir(s)": [2.07]}, "own_bonds_Å": {"C1–N5": 1.47, "N5–C6": 1.31, "C6–C7": 1.5, "C6–N11": 1.4, "N11–C12": 1.48, "C16–C20": 1.52, "C20–O23": 1.43, "N11–H24": 1.21}, "bader_charge_e": -0.23, "bader_charges_e": {"C1": 0.31, "N5": -1.07, "C6": 0.94, "C7": 0.02, "N11": -1.04, "C12": 0.3, "C16": 0.03, "C20": 0.49, "O23": -1.02}, "work_function_eV": {"clean": 5.75, "with_it": 3.77}, "d_band_centre_of_the_bonded_atoms_when_clean_eV": -2.13, "largest_move_of_a_slab_atom_Å": 0.13, "wavenumbers_cm-1": "486i 47 75 81 103 123 130 147 164 195 222 236 240 250 273 285 289 336 365 415 468 521 553 580 684 789 793 880 953 994 1013 1028 1069 1078 1085 1103 1122 1126 1140 1239 1278 1328 1348 1351 1369 1388 1395 1407 1411 1423 1428 1431 1434 1439 1450 1454 1531 1543 2849 2873 2885 2919 2937 2937 2957 2990 2993 2999 3012 3013 3017 3056", "structure_Å": "C1 0.00 0.00 2.91; H2 -1.04 -0.30 2.68; H3 0.12 1.04 2.57; H4 0.18 -0.05 3.99; N5 0.95 -0.83 2.17; C6 1.34 -1.96 2.73; C7 0.62 -2.57 3.89; H8 1.09 -2.30 4.86; H9 -0.43 -2.24 3.91; H10 0.64 -3.66 3.80; N11 2.50 -2.57 2.23; C12 3.03 -3.70 3.02; H13 2.42 -4.61 2.89; H14 4.04 -3.91 2.64; H15 3.10 -3.44 4.09; C16 3.98 0.01 4.42; H17 3.12 -0.64 4.65; H18 4.91 -0.54 4.63; H19 3.93 0.88 5.09; C20 3.95 0.47 2.97; H21 3.01 1.02 2.73; H22 4.78 1.16 2.76; O23 4.09 -0.66 2.11; H24 3.29 -1.66 2.25; Ir(s) 1.17 -0.47 0.12; Ir(s) 2.55 -2.87 0.08; Ir(s) 3.97 -0.45 0.05"}}, "notes": ["In RPBE the top lies below the reactants or the products, so the barrier is only the rise to the higher of those."], "run_times": ["a search for a fragment's poses with the learned potential PET-MAD (111 atoms): 631 s on 16 vCPUs (AMD EPYC).", "a search for a step's saddles with the learned potential PET-MAD (120 atoms): 1,304 s on 16 vCPUs (Intel Xeon).", "rev-vdW-DF2 search for a saddle and its ends in our DFT code, with the learned potential PET-MAD choosing the steps, 2 runs (120 atoms): 786 to 1,018 s each on 16 vCPUs (AMD EPYC, Intel Xeon).", "rev-vdW-DF2 relaxation of a slab in our DFT code (96 atoms): 58 s on 16 vCPUs (AMD EPYC).", "rev-vdW-DF2 single point on a slab in our DFT code, with a search for lower electronic states, 3 runs (96 to 120 atoms): 37 to 712 s each on 16 vCPUs (AMD EPYC).", "r²SCAN+rVV10 single point on a slab in our DFT code, with a search for lower electronic states, 2 runs (96 to 120 atoms): 276 to 382 s each on 16 vCPUs (AMD EPYC).", "optB88-vdW single point on a slab in our DFT code, with a search for lower electronic states, 2 runs (96 to 120 atoms): 70 to 76 s each on 16 vCPUs (AMD EPYC).", "RPBE single point on a slab in our DFT code, with a search for lower electronic states, 2 runs (96 to 120 atoms): 52 to 143 s each on 16 vCPUs (AMD EPYC, Intel Xeon).", "searches for saddles and their ends with a learned potential, and not DFT (120 atoms): 17 s on one shared H100.", "rev-vdW-DF2 force constants of an adsorbate by finite differences in our DFT code, 4 runs (120 atoms): 1,046 to 1,501 s each on 16 vCPUs (AMD EPYC, Intel Xeon)."]}